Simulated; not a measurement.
{"formula": "LiH", "space_group": "Fm-3m", "property": "sound speeds, the Debye temperature, and rough estimates of the thermal conductivity", "method": {"name": "Christoffel's equation for sound, starting from the crystal as relaxed in r²SCAN+D4", "program": "dft", "run_in": "r²SCAN+D4", "by_quantity": ["Debye temperature, longitudinal speed of sound, transverse speed of sound: r²SCAN+D4, from the elastic constants"], "in_general": "The elastic constants, from strained cells in the ground state's own method, give the speeds and the Debye temperature. Cahill's model gives the conductivity of a glass, and Slack's formula a rough one for the crystal, with no scattering calculated and the anharmonicity guessed from Poisson's ratio. In our test on 51 measured crystals, with r²SCAN's elastic constants, Slack's was typically off by a factor of 2.6, either way. The ground state's own program gives the stresses. Our own scripts fit the elastic constants to them, and apply the published formulas."}, "structure": {"cell": {"a": 3.986}, "sites": [["Li", "4a", 0, 0, 0], ["H", "4b", 0.5, 0.5, 0.5]], "relaxed_in": "r²SCAN+D4", "starting_structure": "a measured one, of the deuterated compound, from the Crystallography Open Database"}, "values": {"longitudinal_sound_speed_of_a_polycrystal_in_km/s": 10.79, "shear_sound_speed_of_a_polycrystal_in_km/s": 7.38, "Debye_mean_of_the_sound_speeds_in_km/s": 8.02, "highest_sound_speed_in_any_direction_in_km/s": 11.3, "lowest_sound_speed_in_any_direction_in_km/s": 6.62, "acoustic_impedance_of_a_polycrystal_in_MRayl": 9.0, "Debye_temperature_from_the_elastic_constants_in_K": 1197, "least_lattice_thermal_conductivity_at_300_K_by_Cahill's_model_in_W/(m_K)": 1.89, "lattice_thermal_conductivity_at_300_K_by_Slack's_formula_in_W/(m_K)": 128.5}, "notes_on_the_results": {"notes": ["Sound, from the elastic constants by the DFT code's r²SCAN+D4: in a polycrystal 10.79 km/s lengthwise and 7.38 in shear, from a bulk modulus of 36.4 GPa, a shear modulus of 45.4 GPa and a density of 0.83 g/cm³. Its acoustic impedance is 9.0 MRayl.", "The three waves' speeds in km/s are 10.11, 7.94 and 7.94 along a. Over all directions they range from 6.62 to 11.30.", "Debye temperature: 1197 K, from a mean speed of 8.02 km/s, which is over the single crystal's directions and weights the slowest waves most.", "Cahill's model gives 1.89 W/(m K) at 300 K for the conductivity that its lattice would have as a glass, which is roughly the least that it could have.", "Slack's formula gives 130 W/(m K) at 300 K, for 2 atoms in the primitive cell and a Grüneisen parameter of 0.87, which is only guessed from Poisson's ratio, 0.06. No scattering of phonons was calculated.", "A scan of these strained cells with the program dftd4 found no sharp step in D4."]}, "run_times": {"this_calculation": ["r²SCAN+D4 relaxation in a fixed cell for the elastic constants, 3 runs (2 atoms, 10×10×10 k-mesh, 1 step): 1 to 2 s each on 4 vCPUs, summing to 5 s.", "dftd4, D4 dispersion coefficients under strain (2 atoms): 2 s on 4 vCPUs (AMD EPYC).", "Together these used 28 vCPU-seconds."]}}